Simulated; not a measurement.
{"formula": "Mg7Pd2Zn2", "space_group": "C2/m", "property": "electric field gradients and quadrupole couplings", "method": {"name": "r²SCAN", "program": "our DFT code", "known_error": "In our tests on 74 crystals, 83 quadrupole couplings of various elements lay typically 10% from the measured ones, and within 25% four times in five, though small ones can be far off."}, "notes": ["The gradients are for atoms at rest. Vzz is the tensor's principal value of largest size. A coupling is the size of eQVzz/h, for the isotope's tabulated quadrupole moment Q (Stone, IAEA, INDC(NDS)-0833, 2021). A site's number counts its element's sites in the structure's order.", "The gradient at Pd is what is left of large parts that cancel. In our repeats of gradients over 0.3 × 10²¹ V/m² that passed our other checks, our DFT code's and VASP's sizes differed by over a quarter at 3 of 36 sites of Pd and 12 of 55 of Pt."], "caution": "Some of these results are doubtful; see the notes after them.", "values": {"sites": {"Mg1": {"Vzz_1e21_V_per_m2": -3.12, "asymmetry": 0.14, "isotope": "25Mg", "quadrupole_coupling_size_MHz": 15.0, "highest_NQR_line_MHz": 4.49}, "Mg2": {"Vzz_1e21_V_per_m2": -1.5, "asymmetry": 0.35, "isotope": "25Mg", "quadrupole_coupling_size_MHz": 7.2, "highest_NQR_line_MHz": 2.11}, "Mg3": {"Vzz_1e21_V_per_m2": -1.49, "asymmetry": 0.84, "isotope": "25Mg", "quadrupole_coupling_size_MHz": 7.18, "highest_NQR_line_MHz": 1.95}, "Pd": {"Vzz_1e21_V_per_m2": -2.09, "asymmetry": 0.24, "isotope": "105Pd", "quadrupole_coupling_size_MHz": 33.3, "highest_NQR_line_MHz": 9.88}, "Zn": {"Vzz_1e21_V_per_m2": -3.56, "asymmetry": 0.96, "Vzz_axis": "at 33° to its shortest bond (to Pd)", "isotope": "67Zn", "quadrupole_coupling_size_MHz": 10.5, "highest_NQR_line_MHz": 2.79}}}, "structure": {"cell": {"a": 7.127, "b": 8.117, "c": 7.199, "beta": 106.18}, "sites": [["Mg", "2a", 0, 0, 0], ["Mg", "4i", 0.1637, 0, 0.4232], ["Mg", "8j", 0.2063, 0.3125, 0.182], ["Pd", "4i", 0.3828, 0, 0.1684], ["Zn", "4h", 0, 0.3186, 0.5]], "relaxed_in": "r²SCAN", "starting_structure": "a calculated one from the Alexandria database"}, "ground_state": {"method": "r²SCAN", "program": "our DFT code", "energy_above_hull_meV_per_atom": 11, "magnetic_order": "none"}, "notes_on_the_results": {"notes": ["At Zn, a coarser mesh of k-points changes the gradient by 6%.", "At Mg1, Mg2, Mg3 and Pd, a coarser mesh of k-points may change the gradient by up to a quarter, or by 0.04 × 10²¹ V/m² where it is small.", "Where the asymmetry is near 1, Vzz's sign and axis say little."]}, "run_times": {"this_property": ["Our DFT code, r²SCAN single point with electric field gradients, 2 runs (11 atoms): 12 s (432 k-points) and 26 s (1,024 k-points) on 16 vCPUs (AMD EPYC)."]}}